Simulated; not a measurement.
{"film": "amorphous Ga₂O₃", "defect": "one added H", "method": "Plane-wave PAW DFT in VASP 6.6.1, with the potentials In_d, Ga_d_GW, Zn, O and H, at 450 eV, in a periodic amorphous cell of about 72 metal atoms, made self-consistent at the one k-point (¼, ¼, ¼). Each run begins with a rough one in PBEsol, which in a charged cell gives a BRMIX warning, as it starts from neutral atoms. Every run is a single point at a structure that r²SCAN relaxed in our DFT code, in a cell that a learned potential had quenched. A defect's structure is a minimum from a search about one site. It needn't be the lowest there, nor its charge the stable one. The cell has one defect for about 100 O, and a uniform background cancels any charge. Its O are matched to the perfect film's by the least movement, which also names any vacant site, and a distance from the defect is from the nearest of that site and its H. The O K edge is the absorption of X-rays by one O's 1s electron, in the dipole approximation, as the mean of three polarisations. The cell is made self-consistent, without spin, with a whole 1s electron or half of one taken from that O and from the cell, in the meta-GGA r²SCAN or LAK. With that density held, the empty levels are found at four special k-points. A line's energy is its level, plus the cost in total energy of the whole hole in the same functional, plus one constant for each method, which puts crystalline ZnO's highest peak at 537.6 eV, the median of seven published spectra, which span 1.1 eV. Lines are Gaussians, 1 eV wide at half height, and there are no vibrations or excitations of a second electron. Everything is for 528 to 548 eV. The edge is where the cross-section first reaches 0.25 Mb, the mean energy is weighted by it, and a peak is a maximum that stands out by 3% of the highest. An initial-state shift is the depth of r²SCAN's 1s level with no hole, less the mean in the perfect cell. For that, the levels of the half of the atoms that lie furthest from the defect are aligned with the perfect cell's. The O is the hydroxyl's, or at a vacancy the one within 4 Å whose level the vacancy changes most, up or down. It's compared with the O at the same site of the perfect film. A film's spectrum would be the mean over all its O. The initial-state shifts aren't corrected for the charged defect's periodic images or background. In, Ga and Zn count as bonded to O within 2.65, 2.35 and 2.5 Å, and to H within 2.45, 2.2 and 2.25, and H to O within 1.3.", "film's_making": "The film is modelled by 8 cubic, periodic and stoichiometric cells of 180 atoms, with no surface and no hydrogen of their own. A learned potential cooled each from a melt, at 10 K/ps from 1,900 to 700 K, at no pressure. r²SCAN relaxed the cells to zero pressure, though a cube keeps a shear stress of about 1 GPa, and aged them: it put a vacancy (neutral, and +2) or a proton at each O, or a hydride beside each metal atom, relaxed, undid that and relaxed again, and kept any form that was over 0.04 eV lower with no O–O or metal–metal bond. A wider search can still find lower ones. A sputtered or ALD film isn't made so, and its structure may differ.", "known_errors": "At three sites in r²SCAN with a whole hole, a 3×3×3 mesh in place of the four k-points changed the cross-section by 1% on average, and moved the edge and peaks by at most 0.1 eV, though a faint peak can come or go. No larger cell was tried, and no second code has repeated a spectrum.", "lab_check": "Six measured peaks of crystalline β-Ga₂O₃, In₂O₃ and Mg(OH)₂ were compared with our nearest ones. On the scale that we had fixed beforehand, from the highest peaks of ZnO and MgO, r²SCAN's with a whole hole were 1.0 eV off on average, or 30% of the peaks' spacing, which misses our bar of 15%. That matched different peaks of MgO, so after seeing the spectra we set the scale here on ZnO alone. On it the miss is 0.5 eV (15%) with a whole hole in either functional, which is no fresh test. Half a hole does as well on the oxides, but gives no separate first peak in the hydroxide. The heights weren't checked, and we found no measured spectrum of a film like these or of a defect.", "series": "O K edges: added H atoms in amorphous Ga₂O₃", "cell": {"name": "cell 4, site 168", "atoms_with_no_defect": "Ga72 O108", "side_Å": 12.82, "film's_density_g/cm³": 5.26}, "charge": "+1", "hydrogen_is": "a hydroxyl", "atoms_within_4_Å_of_the_defect_or_described_below,_by_their_numbers_in_this_cell,_xyz_in_Å": "H 180: 0.00 0.00 0.00; O 113: 0.62 0.48 0.57; O 73: -2.05 0.13 -0.70; Ga 36: 2.09 0.92 -0.54; O 101: 2.28 -0.92 -0.87; Ga 42: -2.37 0.17 1.16; Ga 48: 0.15 2.25 1.40; O 94: 1.14 1.60 -1.98; O 168: 0.32 -2.70 -0.63; Ga 25: -1.55 1.68 -1.62; O 99: -0.75 2.81 -0.26; Ga 68: 1.87 -2.18 0.52; O 166: -1.44 1.37 2.14; O 90: -2.08 -1.64 1.41; O 103: 1.02 -1.80 2.23; Ga 33: -1.36 -2.88 0.11; O 117: 1.77 2.90 0.22; O 167: 1.47 1.55 2.68; Ga 47: 1.37 -0.24 3.18; O 141: -1.02 1.20 -3.29; Ga 32: 0.79 3.36 -1.40; Ga 7: -3.35 -0.88 -1.67; O 173: -2.51 -2.50 -1.53", "about_this_form": ["The film doesn't go back once this defect is undone, so its changes include a lasting rearrangement."], "O": "atom 113", "is": "a hydroxyl's O", "neighbours_(and_how_many_O_each_metal_has)": "Ga at 1.90 Å (5 O), Ga at 2.01 Å (6 O); H at 0.969 Å", "from_the_defect_Å": 0.97, "in_the_perfect_film": "Ga at 1.88 Å (5 O), Ga at 1.92 Å (4 O), Ga at 1.99 Å (6 O)", "moved_from_there_Å": 0.18, "initial-state_shift_in_r²SCAN_eV": 0.69, "of_which_the_change_from_the_perfect_film_eV": 1.01, "absorption_in_the_perfect_film": {"cross-section_in_Mb_at_every_0.5_eV_from_528_eV": {"r²SCAN, whole hole": "0.00 0.00 0.00 0.00 0.00 0.00 0.00 0.02 0.08 0.23 0.49 0.81 0.96 0.95 1.01 0.96 0.80 0.71 0.63 0.63 0.77 0.79 0.70 0.72 0.73 0.71 0.65 0.58 0.58 0.54 0.45 0.42 0.41 0.42 0.40 0.35 0.33 0.38 0.43 0.41 0.38", "r²SCAN, half a hole": "0.00 0.00 0.00 0.00 0.00 0.00 0.01 0.05 0.12 0.23 0.40 0.61 0.75 0.84 0.96 1.03 0.95 0.81 0.71 0.79 0.92 0.86 0.83 0.87 0.90 0.90 0.81 0.75 0.75 0.67 0.62 0.57 0.54 0.53 0.46 0.39 0.41 0.48 0.50 0.46 0.45", "LAK, whole hole": "0.00 0.00 0.00 0.00 0.00 0.00 0.00 0.02 0.09 0.25 0.50 0.80 0.91 0.90 0.98 0.97 0.82 0.68 0.59 0.60 0.72 0.72 0.64 0.67 0.70 0.70 0.65 0.58 0.57 0.53 0.44 0.40 0.40 0.42 0.40 0.35 0.33 0.38 0.42 0.40 0.38"}, "peaks_in_eV_(and_Mb)": {"r²SCAN, whole hole": "535.1 (1.02), 538.3 (0.81), 547.0 (0.43)", "r²SCAN, half a hole": "535.4 (1.03), 538.0 (0.92), 540.2 (0.91), 546.8 (0.50)", "LAK, whole hole": "535.2 (1.00), 538.2 (0.75), 540.2 (0.71), 547.0 (0.42)"}, "edge_eV": {"r²SCAN, whole hole": 532.55, "r²SCAN, half a hole": 532.58, "LAK, whole hole": 532.5}, "mean_energy_eV": {"r²SCAN, whole hole": 539.09, "r²SCAN, half a hole": 539.5, "LAK, whole hole": 539.09}}, "absorption_with_the_defect": {"cross-section_in_Mb_at_every_0.5_eV_from_528_eV": {"r²SCAN, whole hole": "0.00 0.00 0.00 0.00 0.00 0.00 0.00 0.00 0.00 0.01 0.04 0.11 0.24 0.49 0.89 1.31 1.53 1.51 1.21 0.92 0.70 0.54 0.54 0.65 0.74 0.72 0.75 0.77 0.75 0.68 0.59 0.57 0.57 0.51 0.42 0.38 0.36 0.36 0.36 0.35 0.36", "r²SCAN, half a hole": "0.00 0.00 0.00 0.00 0.00 0.00 0.00 0.00 0.00 0.01 0.03 0.07 0.14 0.23 0.37 0.58 0.87 1.17 1.39 1.37 1.04 0.75 0.72 0.82 0.84 0.83 0.86 0.93 0.98 0.91 0.80 0.79 0.79 0.70 0.58 0.50 0.46 0.44 0.41 0.40 0.42", "LAK, whole hole": "0.00 0.00 0.00 0.00 0.00 0.00 0.00 0.00 0.00 0.01 0.05 0.14 0.29 0.58 0.98 1.30 1.39 1.34 1.15 0.88 0.68 0.55 0.54 0.60 0.69 0.69 0.70 0.74 0.74 0.68 0.60 0.56 0.56 0.52 0.43 0.38 0.36 0.36 0.36 0.34 0.35"}, "peaks_in_eV_(and_Mb)": {"r²SCAN, whole hole": "536.2 (1.56), 541.5 (0.77)", "r²SCAN, half a hole": "537.2 (1.42), 541.9 (0.98)", "LAK, whole hole": "536.0 (1.39), 541.7 (0.74)"}, "edge_eV": {"r²SCAN, whole hole": 534.03, "r²SCAN, half a hole": 534.59, "LAK, whole hole": 533.9}, "mean_energy_eV": {"r²SCAN, whole hole": 539.65, "r²SCAN, half a hole": 540.5, "LAK, whole hole": 539.64}}, "change_from_the_perfect_film_eV": {"edge": {"r²SCAN, whole hole": 1.48, "r²SCAN, half a hole": 2.01, "LAK, whole hole": 1.39}, "mean energy": {"r²SCAN, whole hole": 0.57, "r²SCAN, half a hole": 1.0, "LAK, whole hole": 0.55}}, "run_times": ["r²SCAN ground state, with core levels and field gradients, in VASP, 2 runs (180 to 181 atoms): 483 to 1,124 s each on 16 vCPUs (AMD EPYC, Intel Xeon).", "r²SCAN single point with a core hole, and its absorption at that density, in VASP, 2 runs (180 to 181 atoms): 2,568 to 2,612 s each on 16 vCPUs (AMD EPYC).", "r²SCAN single point with half a core hole, and its absorption at that density, in VASP, 2 runs (180 to 181 atoms): 1,794 to 2,345 s each on 16 vCPUs (AMD EPYC).", "LAK single point with a core hole, and its absorption at that density, in VASP, 2 runs (180 to 181 atoms): 2,226 to 2,512 s each on 16 vCPUs (AMD EPYC).", "LAK ground state, with core levels and field gradients, in VASP, 2 runs (180 to 181 atoms): 501 to 801 s each on 16 vCPUs (AMD EPYC, Intel Xeon)."]}